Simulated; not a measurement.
{"formula": "FrMgVF6", "space_group": "Imma", "property": "magnetic ground state among collinear orders", "method": {"name": "r²SCAN+U (U = 1 eV on V)", "program": "dft", "known_error": "On oxides and halides with a U in our tests, it told rightly whether a magnet has a net moment or is an antiferromagnet in 158 of 184, missed measured ordered moments by 0.3 μB on average, and gave an order to 10 of 11 that really have none."}, "notes": ["The moments are spins alone, and a site's is that within a sphere whose radius is about 0.4 of its atom's shortest bond.", "The values with spin–orbit coupling rest on a further run, with no atom moved and the spins started along c. All the others leave it out.", "Nearly all the compounds of Fr from which the hull is built are copies of like elements' compounds, so a missing competing phase is likelier than usual.", "In our tests on five chlorides and bromides, the gap in r²SCAN with a U was up to 1.5 eV too narrow. We have tested no fluoride, whose gap may be several eV too narrow."], "caution": "Some of these results are doubtful; see the notes after them.", "structure": {"cell": {"a": 7.281, "b": 7.449, "c": 10.361}, "sites": [["Fr", "4e", 0, 0.25, 0.6175], ["Mg", "4c", 0.25, 0.25, 0.25], ["V", "4a", 0, 0, 0], ["F", "4e", 0, 0.25, 0.3155], ["F", "4e", 0, 0.25, 0.9304], ["F", "16j", 0.1876, 0.0577, 0.1225]], "relaxed_in": "r²SCAN+U (U = 1 eV on V)", "starting_structure": "a guess, made by putting other elements into another crystal's structure, with its cell estimated from like compounds, by learned potentials and a fit to DFT's volumes"}, "values": {"magnetic_order": "antiferromagnetic", "kind_of_order_is_decided_in_this_method": true, "net_moment_μB_per_formula_unit": 0.0, "site_moments_μB": {"V": [1.52, -1.52]}, "with_spin_orbit": {"sizes_of_spin_moments_μB": {"V": 1.52}}, "without_it_on_the_same_k_points": {"sizes_of_spin_moments_μB": {"V": 1.52}}, "list_of_orders": [{"order": "the ground state's order (spins opposed in all of the V–V pairs at 3.72 Å, all at 6.33 Å and none at 7.28 Å)", "energy_meV_per_magnetic_atom": -1.4}, {"order": "spins opposed in all of the V–V pairs at 3.72 Å, half at 6.33 Å and all at 7.28 Å", "energy_meV_per_magnetic_atom": -1.4}, {"order": "spins opposed in all of the V–V pairs at 3.72 Å, none at 6.33 Å and none at 7.28 Å", "energy_meV_per_magnetic_atom": -1.4}, {"order": "spins opposed in half of the V–V pairs at 3.72 Å, half at 6.33 Å and all at 7.28 Å", "energy_meV_per_magnetic_atom": -0.7}, {"order": "parallel spins", "energy_meV_per_magnetic_atom": 0}]}, "ground_state": {"method": "r²SCAN+U", "program": "dft", "energy_above_hull_meV_per_atom": 0}, "notes_on_the_results": {"notes": ["By their coarse meshes of k-points, the list's energies can be several meV off.", "Spins are opposed in all of the V–V pairs at 3.72 Å. The spins form alternating (011) layers, 3.0 Å apart.", "This is the lowest state found from ten collinear starts. The list's distances and energies, per V, are from rougher runs with fewer k-points, on the structure relaxed from parallel spins. With the full k-points, and relaxed only where that promised a gain, this state lies 1.4 meV per V below parallel spins. Relaxing this order promised next to no gain, so its structure is the one to which the parallel start relaxed. The list leaves out further states, from −0.7 up.", "The electrons with a U may settle in several states, and this is the lowest that a search found in this cell."]}}